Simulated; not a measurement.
{"formula": "C4H12AgCsN2O8S4", "space_group": "C2/c", "property": "Bader charges", "method": {"name": "r²SCAN+rVV10, with Bader's analysis of the density", "program": "our DFT code", "known_error": "In our tests on over 100 crystals, our DFT code's and VASP's mean charges of an element differed by 0.01 e in the median, and by about 0.3 e at most, in perchlorates, where our DFT code's match a calculation with all the electrons."}, "notes": ["A Bader charge is not an oxidation state: in a salt it's usually smaller, and in an alloy it also counts how the atoms share the space.", "Our own script averages the atoms' charges, and gives any maximum of the density on a bond between two like atoms of a non-metal or metalloid to those atoms.", "The remaining notes are on the crystal's structure and ground state.", "r²SCAN+rVV10 puts Cu's and Ag's filled d levels too high, so such a compound's gap is typically 0.6 to 1.1 eV too narrow, and can close."], "structure": {"cell": {"a": 19.081, "b": 5.397, "c": 16.144, "beta": 117.83}, "sites": [["Cs", "4e", 0, 0.1505, 0.25], ["Ag", "4a", 0, 0, 0], ["C", "8f", 0.1647, 0.42, 1.0009], ["C", "8f", 0.1783, 0.2385, 0.7579], ["O", "8f", 0.0284, 0.3428, 0.6669], ["O", "8f", 0.1229, 0.3454, 0.1679], ["O", "8f", 0.1284, 0.121, 0.4506], ["O", "8f", 0.2363, 0.206, 0.6097], ["N", "8f", 0.0908, 0.2671, 0.5671], ["H", "8f", 0.1066, 0.3673, 0.9454], ["H", "8f", 0.1646, 0.0412, 0.7515], ["H", "8f", 0.182, 0.2992, 0.0612], ["H", "8f", 0.1802, 0.3173, 0.821], ["H", "8f", 0.2092, 0.4213, 0.9765], ["H", "8f", 0.2342, 0.2705, 0.7569], ["S", "8f", 0.1015, 0.3947, 0.6628], ["S", "8f", 0.1597, 0.2735, 0.5342]], "relaxed_in": "r²SCAN+rVV10", "starting_structure": "a measured one from the Crystallography Open Database"}, "values": {"mean_charges_e": {"Cs": 0.93, "Ag": 0.63, "C": -0.2, "O": -1.4, "N": -1.67, "H": 0.1, "S": 3.14}, "mean_basin_volumes_Å3": {"Cs": 36.2, "Ag": 23.8, "C": 10.7, "O": 17.8, "N": 14.0, "H": 5.7, "S": 5.6}}, "ground_state": {"method": "r²SCAN+rVV10", "program": "our DFT code", "energy_above_hull_meV_per_atom": 248, "magnetic_order": "none"}, "run_times": {"this_property": ["Our DFT code, r²SCAN+rVV10 single point with Bader charges (64 atoms, 54 k-points): 47 s on 16 vCPUs (AMD EPYC)."]}}